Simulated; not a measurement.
{"formula": "ZnGeAsP", "space_group": "R3m", "property": "surface energy and work function", "of": {"face": "(0 1 -1 2)", "terminations": ["AsP, with Ge at 0.74 Å beneath it as cut", "Zn, with Ge at 0.15 Å beneath it as cut"]}, "method": {"name": "r²SCAN on a slab", "program": "dft", "known_error": "In our r²SCAN tests, work functions were 0.2 eV too low on average and up to 0.7 (37 faces of 16 crystals), and five elements' mean surface energies within 21% of measurement; compounds' are untested."}, "notes": ["The surface stress is rough: in our test on one face of a metal, it went from 0.8 to 1.9 N/m with the mesh and the thickness.", "The cut breaks 3.7 Ge–As (2.50 Å) and 3.7 Zn–P (2.32 Å) bonds per nm², for the two new faces together.", "The slab's two sides differ, so its energy and stress are their means, and any pair of numbers is in the order of the terminations.", "The slab is bare and stoichiometric. A learned potential (PET-OMat) chose its cut and starting positions, from which r²SCAN relaxed it, with its middle held. A reconstruction may have been missed, and no other thickness was tried."], "caution": "The crystal's structure or ground state is in some doubt; see the notes after the results.", "structure": {"cell": {"a": 3.927, "c": 19.224}, "sites": [["Zn", "3a", 0, 0, 0], ["Ge", "3a", 0, 0, 0.4774], ["As", "3a", 0, 0, 0.8661], ["P", "3a", 0, 0, 0.3593]], "relaxed_in": "r²SCAN", "starting_structure": "a calculated one from the Alexandria database", "slab": {"atoms": 20, "thickness_A": 16.0, "surface_cell": {"a": 3.93, "b": 6.8, "gamma": 90.0}}}, "values": {"mean_surface_energy_J_per_m2": 0.85, "work_function_eV": [5.77, 5.03], "mean_tensile_surface_stress_averaged_over_directions_N_per_m": 0.5, "outer_atoms_move_out_from_slab_middle_A": [{"P": -0.32, "As": 0.18}, {"Zn": -0.58}]}, "ground_state": {"method": "r²SCAN", "program": "dft", "energy_above_hull_meV_per_atom": 48, "magnetic_order": "none"}, "notes_on_the_results": {"notes": ["The remaining notes are on the crystal's structure and ground state.", "Another structure of this formula, one from the Materials Project in space group I2_12_12_1, lies 41 meV per atom below the crystal.", "The ground state's bands, in r²SCAN, touch or overlap only slightly, and that functional can close a real gap."]}, "run_times": {"this_property": ["The learned potential PET-OMat, first guess at the structure, which DFT may not use (4 atoms): 8 s on 4 vCPUs (AMD EPYC).", "The learned potential PET-OMat, screening and relaxations of candidate slabs, 3 runs (at most 112 atoms): from 53 s (1 face) to 2.4 min (12 faces) on 16 vCPUs (AMD EPYC), summing to 4.6 min.", "r²SCAN relaxation in a fixed cell (8 atoms, 100 k-points, cell with vacuum, 5 steps): 15 s on 4 vCPUs (AMD EPYC).", "r²SCAN relaxation in a fixed cell, 4 runs (cell with vacuum): from 36 s (20 atoms, 60 k-points, 5 steps) to 2.1 min (40 atoms, 30 k-points, 8 steps) on 16 vCPUs, summing to 6.8 min.", "r²SCAN single point, 3 runs: from 11 s (8 atoms, 196 k-points, cell with vacuum) to 57 s (4 atoms, 2,352 k-points) on 4 vCPUs (AMD EPYC), summing to 94 s.", "r²SCAN single point, 5 runs: from 33 s (8 atoms, 1,120 k-points) to 1.9 min (40 atoms, 56 k-points, cell with vacuum) on 16 vCPUs, summing to 5.9 min.", "Together these used 4.7 vCPU-hours.", "These runs were for 5 cuts of its faces together."]}}